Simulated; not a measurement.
{"formula": "MgAl2SiN4", "space_group": "I-42m", "property": "lattice thermal conductivity", "of": {"temperature_K": 300}, "method": {"name": "the phonons' Boltzmann equation with three-phonon, four-phonon and isotope scattering, and wave-like tunnelling between branches, on forces from r²SCAN", "program": "The DFT code, phono3py 4.13 and FourPhonon 1.3, with our own scripts for the force constants", "known_error": "In our test of r²SCAN near 300 K on 44 crystals that are bonded in three dimensions, it lay typically 13% above single crystals' measured values and 50% above polycrystals', and one in ten was off by a factor of 2."}, "notes": ["The crystal is taken as perfectly ordered, and any mixing of its elements on one kind of site, as in a solid solution, would usually lower the conductivity, and greatly if their masses differ widely.", "The conductivity is a mean over directions, for the perfect lattice as it is at 0 K, whether or not that survives to this temperature.", "The force constants were fitted to the forces in 140 randomly displaced supercells, with Born charges found by perturbation theory with r²SCAN.", "The strongest bonds set the cubic forces' share, which says little of a loosely held atom.", "The carriers' medians are weighted by the heat that each mode carries, and that of the free path needn't be the product of the other two. These medians follow whichever modes still carry the heat, so more scattering can raise them.", "Branches are counted from the lowest at each wavevector.", "The phonons' mesh has 1,210 wavevectors, and a listed mode's share of the heat is that of all its equivalent wavevectors together. The modes nearest Γ also stand for the longer waves that the mesh misses, so their shares, and those of the lowest frequencies, depend on the mesh.", "The grains' walls are taken to scatter every phonon. The values by axis within one grain have the bulk crystal's tunnelling.", "Wavevectors q are in the reciprocal axes of the conventional cell.", "The remaining notes are on the crystal's structure and ground state.", "The gap in r²SCAN is typically 20 to 30% too narrow, by our tests."], "structure": {"cell": {"a": 4.466, "c": 8.417}, "sites": [["Mg", "2a", 0, 0, 0], ["Al", "4d", 0, 0.5, 0.25], ["Si", "2b", 0, 0, 0.5], ["N", "8i", 0.2211, 0.2211, 0.3737]], "relaxed_in": "r²SCAN", "starting_structure": "a calculated one from the Alexandria database"}, "values": {"conductivity_W_per_m_K": 120, "conductivity_by_axis_W_per_m_K": {"a": 130, "b": 130, "c": 120}, "isotopically_pure_conductivity_W_per_m_K": 130, "conductivity_in_100_nm_grains_W_per_m_K": 50, "conductivity_by_axis_within_one_100_nm_grain_W_per_m_K": {"a": 51, "b": 51, "c": 48}, "frequency_below_which_heat_is_carried_in_100_nm_grains_cm-1": {"50%": 231, "90%": 424}, "percent_of_heat_by_the_lowest_three_branches_in_100_nm_grains": 58, "lattice_thermal_diffusivity_mm2_per_s": 52, "isochoric_heat_capacity_MJ_per_m3_K": 2.37, "heat_carriers": {"median_free_path_nm": 170, "median_speed_km_per_s": 6.4, "median_lifetime_ps": 25, "percent_of_heat_capacity_that_carries_half_the_heat": 2.7}, "frequency_below_which_heat_is_carried_cm-1": {"50%": 169, "90%": 371}, "percent_of_heat_by_frequency_cm-1": {"0 to 50": 5, "50 to 100": 17, "100 to 150": 22, "150 to 200": 20, "200 to 250": 11, "250 to 300": 6, "300 to 350": 6, "350 to 400": 6, "400 to 450": 4, "over 450": 3}, "percent_of_heat_by_branch": {"1": 29, "2": 26, "3": 22, "4": 2, "5": 4, "6": 2, "7 to 24": 15}, "modes_that_carry_the_most_heat": [{"branch": 1, "at": "q = (1/11, 0, 0)", "equivalent_wavevectors": 4, "frequency_cm-1": 44, "speed_km_per_s": 6.5, "lifetime_ps": 370, "percent_of_heat": 3.5}, {"branch": 3, "at": "q = (1/11, 0, 1/5)", "equivalent_wavevectors": 8, "frequency_cm-1": 117, "speed_km_per_s": 11, "lifetime_ps": 65, "percent_of_heat": 3.3}, {"branch": 3, "at": "q = (1/11, 0, 0)", "equivalent_wavevectors": 4, "frequency_cm-1": 67, "speed_km_per_s": 9.9, "lifetime_ps": 140, "percent_of_heat": 3.0}, {"branch": 3, "at": "q = (1/11, 1/11, 0)", "equivalent_wavevectors": 4, "frequency_cm-1": 102, "speed_km_per_s": 10, "lifetime_ps": 74, "percent_of_heat": 1.6}, {"branch": 2, "at": "q = (1/11, 0, 0)", "equivalent_wavevectors": 4, "frequency_cm-1": 52, "speed_km_per_s": 7.6, "lifetime_ps": 120, "percent_of_heat": 1.5}, {"branch": 2, "at": "q = (2/11, 1/11, 1/5)", "equivalent_wavevectors": 16, "frequency_cm-1": 106, "speed_km_per_s": 6.6, "lifetime_ps": 52, "percent_of_heat": 1.4}, {"branch": 1, "at": "q = (2/11, 1/11, 1/5)", "equivalent_wavevectors": 16, "frequency_cm-1": 94, "speed_km_per_s": 7.1, "lifetime_ps": 46, "percent_of_heat": 1.4}, {"branch": 3, "at": "q = (1/11, 1/11, 1/5)", "equivalent_wavevectors": 8, "frequency_cm-1": 148, "speed_km_per_s": 11, "lifetime_ps": 30, "percent_of_heat": 1.4}], "heat_capacity_weighted_anharmonic_linewidth_percent_of_frequency": 0.23, "cubic_forces_at_classical_thermal_displacements_percent_of_harmonic": 12, "four_phonon_percent_of_heat_carrying_phonons_scattering": 2, "tunnelling_percent_of_conductivity": 0}, "ground_state": {"method": "r²SCAN", "program": "dft", "energy_above_hull_meV_per_atom": 43, "magnetic_order": "none"}, "notes_on_the_results": {"notes": ["The conductivity would be 2% higher without four-phonon scattering, and 3% lower in the relaxation-time approximation.", "Our own correction for the longest sound waves, which phono3py's mesh samples poorly, gives 9% of the conductivity.", "By the fitted force constants, the lowest optical mode at Γ is 338 cm⁻¹, moving the atoms mostly perpendicular to c, with 49% of its kinetic energy on Mg, 28% on Al and 21% on N; and the lowest mode of the waves that double the cell, at q = (1/2, 1/2, 0), is 209 cm⁻¹, with 38% of its kinetic energy on Al, 31% on Mg and 30% on N.", "A separate calculation of its harmonic spectrum, by frozen waves, found no imaginary mode at its own wavevectors."]}, "run_times": {"this_property": ["Drawing of randomly displaced supercells: 1 s on 4 vCPUs (Intel Xeon).", "r²SCAN single point, 144 runs: from 7 s (24 atoms, 12 k-points) to 18 s (40 atoms, 16 k-points) on 4 vCPUs (AMD EPYC), summing to 26 min.", "r²SCAN DFPT permittivity and Born charges with their ground state (8 atoms, 5×5×5 k-mesh, further k-points of its own for the field's response): 9 s on 4 vCPUs (AMD EPYC).", "phono3py and FourPhonon, phonon Boltzmann transport with three-phonon scattering and randomly sampled four-phonon processes, after a fit of force constants to given forces (8 atoms, 1,210 three-phonon q-points): 2.9 min on 16 vCPUs (AMD EPYC).", "Together these used 2.5 vCPU-hours."]}}